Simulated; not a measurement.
{"formula": "Mg2Au4ZnGe", "space_group": "R-3m", "property": "Mössbauer parameters", "of": {"nucleus": "197Au"}, "method": {"name": "r²SCAN", "program": "dft", "known_error": "Those of linear gold(I) were 11 to 38% too small, and those of square-planar gold(III) up to 1.9 mm/s off, most of all where the measured one is near zero."}, "notes": ["Spin–orbit coupling is left out, which can move the gradients at and beside Au. In our tests it moved some heavy elements' by next to nothing, and Bi's in Bi₂Se₃ by over half.", "The line was fitted to shifts from −1.47 to +2.45 mm/s, so one outside that range may be further off."], "caution": "Some of these results are doubtful; see the notes after them.", "structure": {"cell": {"a": 4.577, "c": 22.649}, "sites": [["Mg", "6c", 0, 0, 0.249], ["Au", "6c", 0, 0, 0.1207], ["Au", "6c", 0, 0, 0.37], ["Zn", "3a", 0, 0, 0], ["Ge", "3b", 0, 0, 0.5]], "relaxed_in": "r²SCAN", "starting_structure": "a calculated one from the Alexandria database"}, "values": {"sites": {"Au1": {"isomer_shift_mm_per_s": null, "quadrupole_splitting_mm_per_s": -0.21, "Vzz_1e21_V_per_m2": -1.97, "asymmetry": 0, "Vzz_axis": "along c (along its bonds to Mg and Zn)"}, "Au2": {"isomer_shift_mm_per_s": null, "quadrupole_splitting_mm_per_s": 0.44, "Vzz_1e21_V_per_m2": 4.17, "asymmetry": 0, "Vzz_axis": "along c (along its bonds to Ge and Mg)"}}}, "ground_state": {"method": "r²SCAN", "program": "dft", "energy_above_hull_meV_per_atom": 85, "magnetic_order": "none"}, "notes_on_the_results": {"notes": ["The parameters are for atoms at rest. Velocities are for the γ ray of 77.3 keV. The splitting has the sign of eQVzz, for the ground level's tabulated quadrupole moment Q of +547 mb (Stone, IAEA, INDC(NDS)-0833, 2021). A site's number counts its element's sites in the structure's order.", "At Au1 the isomer shift comes out as +3.90 mm/s.", "At Au1, a coarser mesh of k-points changes the quadrupole splitting by 0.04 mm/s.", "At Au2 the isomer shift comes out as +2.81 mm/s.", "By Löwdin's projections in the DFT code, Au1's d orbitals hold 9.76 electrons, and dxy + dx²−y² − (dxz + dyz)/2 − dz² is −0.02, with z along the axis of Vzz; Au2's d orbitals hold 9.80 electrons, and dxy + dx²−y² − (dxz + dyz)/2 − dz² is +0.02, with z along the axis of Vzz. These counts move charge from anions to cations, so they compare only between sites with like neighbours, and to about 0.03 electron. A positive imbalance makes Vzz more positive, but uneven p orbitals, which aren't counted, often outweigh it.", "The isomer shift is against a source in Pt, from the density at the nucleus by a straight line that is fitted to the measured shifts of 12 sites. It misses those by nearly a fifth of their range, so the shift isn't given as a value."]}, "run_times": {"this_property": ["r²SCAN single point with electric field gradients (8 atoms, 2,916 k-points): 2.3 min on 4 vCPUs (Intel Xeon).", "r²SCAN single point with electric field gradients on a coarser k-mesh as a check (8 atoms, 1,372 k-points): 27 s on 4 vCPUs (Intel Xeon).", "r²SCAN single point (8 atoms, 864 k-points): 26 s on 4 vCPUs (AMD EPYC).", "Together these used 13 vCPU-minutes."]}}